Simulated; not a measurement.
{"formula": "C9H12INO3", "space_group": "P2_1", "property": "relaxed structure and formation energy", "method": {"name": "r²SCAN+rVV10", "program": "dft", "known_error": "On molecular and organic crystals with hydrogen in our tests, none with a Hubbard U, it put 14 formation energies 0.1 eV per atom below their measured enthalpies, and made volumes 5% too small, on average. Its competing phases and elements may have used any of our builds. Put on one zero, their energies agreed within 0.13 meV per atom in nine of ten, but about one magnetic run in fifty ended in another state."}, "notes": ["The values with spin–orbit coupling rest on a further run, with no atom moved. All the others leave it out.", "The hull is built from a list of measured and predicted phases of these elements, in the same method. Most of those were relaxed by a learned potential and then loosely by DFT, which in a few left the potential's cell as it was.", "The formation energy leaves out zero-point energy, which matters with so much hydrogen, and in our tests those of compounds rich in N–H bonds lay 0.06 to 0.19 eV per atom below their measured enthalpies.", "The cohesive energy is relative to free atoms, and not to free molecules.", "An organic compound can lie far above the hull and still keep, since its bonds change only over high barriers.", "The groups are judged by their atoms' distances, and leave out bonds to metals.", "A label such as C1 counts that element's sites, in the structure's order.", "The formation energy is relative to graphite, H₂ molecules, O₂ molecules, N₂ molecules and solid I₂.", "Our list of phases has no other structure of this formula, so none was compared.", "In a crystal of molecules, the gap in r²SCAN+rVV10 was typically 35 to 45% narrower than by G₀W₀ in our tests."], "structure": {"cell": {"a": 6.143, "b": 5.253, "c": 16.278, "beta": 96.08}, "sites": [["C", "2a", 0.0081, 0, 0.1163], ["C", "2a", 0.042, 0.299, 0.2303], ["C", "2a", 0.1242, 0.1891, 0.1621], ["C", "2a", 0.1587, 0.7135, 0.7475], ["C", "2a", 0.1578, 0.5146, 0.2774], ["C", "2a", 0.1922, 0.4206, 0.8606], ["C", "2a", 0.2085, 0.4631, 0.3706], ["C", "2a", 0.2767, 0.5245, 0.7921], ["C", "2a", 0.4252, 0.3209, 0.3897], ["H", "2a", 0.0739, 0.9178, 0.0631], ["H", "2a", 0.0526, 0.6836, 0.2705], ["H", "2a", 0.0794, 0.3461, 0.3925], ["H", "2a", 0.0515, 0.7757, 0.418], ["H", "2a", 0.2275, 0.7979, 0.6951], ["H", "2a", 0.2797, 0.2531, 0.1435], ["H", "2a", 0.2786, 0.6842, 0.4766], ["H", "2a", 0.287, 0.2071, 0.5616], ["H", "2a", 0.3096, 0.4724, 0.6003], ["H", "2a", 0.3005, 0.8469, 0.3902], ["H", "2a", 0.3086, 0.5633, 0.2507], ["H", "2a", 0.433, 0.4643, 0.7738], ["O", "2a", 0.2049, 0.3663, 0.5656], ["O", "2a", 0.4218, 0.9239, 0.5651], ["O", "2a", 0.4353, 0.1053, 0.3565], ["N", "2a", 0.2112, 0.7064, 0.4166], ["I", "2a", 0.371, 0.1385, 0.9307]], "relaxed_in": "r²SCAN+rVV10", "before_relaxation": {"source": "a measured one from the Crystallography Open Database", "space_group": "P2_1", "cell": {"a": 6.231, "b": 5.29, "c": 16.469, "beta": 96.77}, "sites": [["C", "2a", 0.0082, 0, 0.1172], ["C", "2a", 0.0411, 0.2939, 0.2305], ["C", "2a", 0.1213, 0.1853, 0.1625], ["C", "2a", 0.157, 0.7075, 0.7486], ["C", "2a", 0.1585, 0.5079, 0.2775], ["C", "2a", 0.1897, 0.4179, 0.8609], ["C", "2a", 0.2113, 0.4543, 0.3698], ["C", "2a", 0.2737, 0.5212, 0.793], ["C", "2a", 0.4266, 0.3119, 0.3891], ["H", "2a", 0.0645, 0.9283, 0.0713], ["H", "2a", 0.0685, 0.6623, 0.2702], ["H", "2a", 0.0932, 0.3471, 0.3876], ["H", "2a", 0.098, 0.7705, 0.422], ["H", "2a", 0.2132, 0.7789, 0.7026], ["H", "2a", 0.2562, 0.2407, 0.1475], ["H", "2a", 0.279, 0.6955, 0.466], ["H", "2a", 0.28, 0.2385, 0.554], ["H", "2a", 0.282, 0.4415, 0.599], ["H", "2a", 0.285, 0.8235, 0.397], ["H", "2a", 0.2949, 0.5418, 0.2542], ["H", "2a", 0.4079, 0.4644, 0.7778], ["O", "2a", 0.1982, 0.355, 0.5664], ["O", "2a", 0.4228, 0.9158, 0.5654], ["O", "2a", 0.4343, 0.0977, 0.3563], ["N", "2a", 0.2177, 0.6965, 0.4158], ["I", "2a", 0.3669, 0.1385, 0.9306]]}}, "values": {"formation_energy_eV_per_atom": -0.336, "energy_above_hull_meV_per_atom": 173, "cohesive_energy_eV_per_atom": 4.65, "band_gap_eV": 3.92, "gap_is_direct": false, "least_direct_gap_eV": 3.95, "density_g_per_cm3": 1.97, "volume_Å3_per_atom": 10.05, "magnetic_order": "none", "formation_energy_with_spin_orbit_eV_per_atom": -0.335, "band_gap_with_spin_orbit_eV": 3.84, "least_direct_gap_with_spin_orbit_eV": 3.88, "covalent_groups_of_non_metals_per_formula_unit": {"C9H10INO2": 1, "H2O": 1}, "dimensions_of_bonding": 0, "is_polar": true, "nearest_neighbours_Å": {"H–O": 0.98, "H–N": 1.03, "C–H": 1.08, "C–O": 1.25, "C–C": 1.39, "C–I": 2.11}, "neighbours": {"C1, C3, C4 and C8": "1 H at 1.08 to 1.09 Å and 2 C at 1.39 to 1.40 Å (C–C–C 119 to 121°)", "C2": "3 C (1 at 1.39, 1 at 1.40 and 1 at 1.50 Å)", "C5": "2 H at 1.09 and 1.10 Å (106° apart) and 2 C at 1.50 and 1.54 Å (C–C–C 114°)", "C6": "2 C at 1.39 Å (121° apart) and 1 I at 2.11 Å", "C7": "1 H at 1.09 Å, 1 N at 1.48 Å and 2 C at 1.53 and 1.54 Å", "C9": "2 O at 1.25 and 1.26 Å (125° apart) and 1 C at 1.53 Å", "H1, H2, H3, H5, H6, H11 and H12": "1 C at 1.08 to 1.10 Å", "H4 and H10": "1 N at 1.04 to 1.05 Å, facing 1 O at 1.69 to 1.71 Å (N–H···O 171 to 172°)", "H7": "1 N at 1.03 Å, facing 1 O at 2.04 Å (N–H···O 135°)", "H8": "1 O at 0.98 Å, facing 1 O at 1.70 Å (O–H···O 174°)", "H9": "1 O at 0.98 Å, facing 1 O at 1.79 Å (O–H···O 160°)", "O1": "2 H at 0.98 Å (102° apart)", "O2 and O3": "1 C at 1.25 to 1.26 Å", "N": "3 H (1 at 1.03, 1 at 1.04 and 1 at 1.05 Å) and 1 C at 1.48 Å", "I": "1 C at 2.11 Å"}, "lowest_mixture_of_other_formulas": [{"formula": "H2O", "space_group": "R-3", "share_of_atoms": 0.346, "formation_energy_eV_per_atom": -1.067, "structure_is_from": "the Materials Project"}, {"formula": "C", "share_of_atoms": 0.327}, {"formula": "NH4I", "space_group": "P4/nmm", "share_of_atoms": 0.231, "formation_energy_eV_per_atom": -0.499, "structure_is_from": "the Materials Project"}, {"formula": "CH4", "space_group": "I-43m", "share_of_atoms": 0.096, "formation_energy_eV_per_atom": -0.258, "structure_is_from": "the Materials Project"}], "energy_above_that_mixture_meV_per_atom": 173}, "measured": ["Measured at 103 K: a = 6.231 Å, b = 5.290 Å, c = 16.469 Å and β = 96.77° (Nature Communications, 2015; COD 1548222). The relaxed volume is 3.1% smaller. In the measured cell, the relaxed fractional coordinates put every atom but H within 0.06 Å of its measured place, and every H within 0.29 Å. A measured place of H is often rough, above all where it was found with X-rays, which hardly see H and put it too near the atom that it is bonded to."], "notes_on_the_results": {"notes": ["DFT reaches this structure both by itself and after a learned potential has taken the relaxation's first steps. No distortion of lower symmetry was looked for, except any that an order of spins or orbitals brings, so the crystal may be unstable against one.", "The strongest bonds, judged by their lengths, form separate C₉H₁₀O₂NI and H₂O groups, and the shortest contact between those is H–O at 1.69 Å. Between atoms other than H it is O–O at 2.68 Å.", "No moments survive from a start with parallel spins.", "The band gap is indirect, from the zone-boundary point k = (0.5, 0, 0) to a point near k = (0.3, 0, −0.5). At their nearest, the two edges' k-points lie 0.27 Å⁻¹ apart. The least direct gap lies at a point near k = (0.4, 0, 0.33). Here k is in the reciprocal axes of the conventional cell."]}, "run_times": {"relaxation_and_ground_state": ["The learned potential PET-MAD, first guess at the structure, which DFT may not use (52 atoms): 31 s on 4 vCPUs (AMD EPYC).", "r²SCAN+rVV10 single point, 3 runs (52 atoms): from 9 s (12 k-points) to 17 s (18 k-points, spin-polarised) on 16 vCPUs (AMD EPYC), summing to 41 s.", "r²SCAN+rVV10 relaxation, 3 runs (52 atoms): from 26 s (12 k-points, 11 steps) to 41 s (18 k-points, 12 steps) on 16 vCPUs (AMD EPYC), summing to 97 s.", "r²SCAN+rVV10 single point with band energies, 3 runs (52 atoms, 18 k-points): from 12 s (bands at 10 k-points) to 26 s (bands at 58 k-points) on 16 vCPUs (AMD EPYC), summing to 61 s.", "r²SCAN+rVV10+SOC single point with band energies (52 atoms, 12 k-points, bands at 15 k-points): 29 s on 16 vCPUs (AMD EPYC).", "Together these used 63 vCPU-minutes."]}}